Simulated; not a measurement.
{"formula": "Rh2O3", "space_group": "Pbcn", "property": "point defect", "of": {"defect": "F on O's site", "site": ["O", "4c", 0, 0.5511, 0.25]}, "method": {"name": "HSE06 supercell at one k-point, with the atoms held where r²SCAN left them after a search in PBEsol, and corrected for its size", "program": "VASP 6.6.1, with our DFT code for the band gap and the permittivities, and pydefect 0.10.1 for the correction"}, "notes": ["Charges from +1 to −1 were calculated, in a supercell of 80 atoms whose images lie 10.4 Å apart. There, at one mean-value k-point, away from Γ, VASP relaxed eleven defect structures with PBEsol, and then, with r²SCAN, the best at each charge that the defect held. A relaxation stops, often at its first step in the second functional, once it is predicted to gain under 4 meV more in the first or 8 meV in the second, and that gain is counted. One that runs out of steps may have up to 50 meV left. The size correction (after Kumagai and Oba) uses a static permittivity of 15.7 to 18.1 by axis. Of two sites it is on the one that is lowest at a charge of +1, by 0.05 eV in PBEsol. Its other charges were started only there, and on another site its levels may differ.", "Only the nearest neighbours are listed, so longer bonds may be left out.", "In such a compound of Rh, HSE06's gap may be too wide as well as too narrow, and the levels' depths err with it.", "The remaining notes are on the crystal's structure and ground state.", "The measured crystal that matches it was made under high pressure, and may be only metastable at normal pressure."], "caution": "Some of these results are doubtful; see the notes after them.", "values": {"host_band_gap_eV": 2.54, "stable_charges": [1, 0], "transition_levels": [{"charges": "+1/0", "above_valence_band_eV": 1.98, "below_conduction_band_eV": 0.56}]}, "structure": {"cell": {"a": 7.265, "b": 5.183, "c": 5.389}, "sites": [["Rh", "8d", 0.1063, 0.2497, 0.0308], ["O", "4c", 0, 0.5511, 0.25], ["O", "8d", 0.1512, 0.1062, 0.3872]], "relaxed_in": "r²SCAN", "starting_structure": "a measured one from the Crystallography Open Database"}, "ground_state": {"method": "r²SCAN", "program": "our DFT code", "energy_above_hull_meV_per_atom": 0, "magnetic_order": "none"}, "notes_on_the_results": {"notes": ["VASP then ran HSE06 on three of the defect's structures and on the perfect cell, with the atoms held. Those are the states that were stable in r²SCAN or might become so, and the hybrid hasn't tested any other charge. The valence-band top is the perfect cell's highest level, moved by r²SCAN's step from its k-point to the true top, and the gap of 2.5 eV is HSE06's by our DFT code.", "As the Fermi level rises through the gap, the defect's charge goes from +1 to 0. (+1/0) lies 1.98 eV above the valence-band top and 0.56 eV below the conduction-band bottom. No negative state was found to be stable in the gap (though the crossing (0/−1) lies only 0.06 eV inside the conduction band).", "Counting from the valence-band top, the study from r²SCAN's energies, in the same gap, has (+1/0) shallow, about 0.062 eV from the conduction-band bottom by a hydrogen-like model.", "At a charge of +1, it has 4 Rh at 2.05 to 2.23 Å, where O had 4 Rh at 1.99 to 2.11 Å. At a charge of 0, with one unpaired electron and 58% of the atoms' spin on two Rh, it has 4 Rh at 2.04 to 2.25 Å, where O had 4 Rh at 1.99 to 2.11 Å.", "At a charge of −1 the extra electrons spread widely from each of the search's usual starting structures that settled in PBEsol, whose conduction band lies too low. So four distorted starting structures were relaxed again at a k-point where that band lies 0.16 eV higher. None gave a settled structure with those electrons localised in the gap. A DX centre isn't ruled out.", "The remaining notes are on the crystal's structure and ground state.", "In our tests on compounds of Rh, Ir, Pd, Pt or Au with oxygen or a halogen, so narrow a gap in r²SCAN was typically 45 to 65% narrower than HSE06's, which may itself be too wide."], "on_the_method": {"known_error": "Twenty donors' levels were 0.13 eV from measured ones on average, but the eight deeper than 0.1 eV were 0.3 off and the worst 1.2."}}, "run_times": {"this_property": ["Our DFT code, r²SCAN single point (20 atoms, 54 k-points): 7 s on 4 vCPUs (AMD EPYC).", "Our DFT code, HSE06 single point with band energies (20 atoms, 90 k-points, bands at 4 k-points): 3.0 min on 16 vCPUs (AMD EPYC).", "Our DFT code, r²SCAN single point with band energies (20 atoms, 96 k-points, bands at 4 k-points): 13 s on 4 vCPUs (AMD EPYC).", "Our DFT code, r²SCAN DFPT Γ-point phonons, permittivity and Born charges with their ground state (20 atoms, 120 k-points, further k-points of its own for the field's response): 73 s on 16 vCPUs (AMD EPYC).", "pydefect, finite-size charge corrections, 13 runs: 2 to 3 s each on 4 vCPUs (AMD EPYC), summing to 27 s.", "Its runs, timed or not, include those on the perfect crystal, and the semilocal search for the defect's structures."]}}